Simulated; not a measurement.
{"property": "core-level binding energies and their shifts (XPS)", "surface": "bare Co(0001)", "species": "AlMe2Cl (chlorodimethylaluminium), after a reaction on the surface. It is split into CH3Al (bonded to the surface's Co), CH3 (bonded to the surface's Co) and Cl (bonded to the surface's Co). Within the adsorbate 1 Al–C and 1 Al–Cl bonds opened.", "structure_from": "r²SCAN+rVV10 in our DFT code relaxed it, after a search with a learned potential. That search was for the whole adsorbate and met this product on the way, so other products may lie lower, and the barrier to it wasn't calculated. In that functional it lies at -2.29 eV from the clean slab and the free adsorbate.", "series": ["Core levels of the products of the adsorption of the methylaluminium chlorides on bare Co(0001), changing the number of Cl", "Core levels of the products of the adsorption of compounds of Al on bare Co(0001), changing the ligands", "Core levels of the products of the adsorption of AlMe2Cl on the close-packed faces of bare metals, changing the metal", "Core levels of the products of the adsorption of AlMe2Cl on the metals, nitrides and oxides that meet in selective deposition, changing the surface"], "slab": "The slab was cut from the bulk crystal, with 4 atomic layers. The lowest 2 are held at the bulk's places. Here its cell has 64 Co, Al, 2 C, 6 H and Cl in all, on 0.84 nm², which makes 1.19 of the added species per nm².", "definition": "A binding energy is the energy that takes one electron out of that atom's core shell, with the other electrons relaxed and the nuclei held, as in the main line of an X-ray photoelectron spectrum (XPS). It counts from the Fermi level. For a shift from a gas, the clean face's work function is added. A shift is this line less the other, so that a positive one is a higher binding energy. Its initial-state part is the change in the depth of the shell's Kohn–Sham level without a hole, and its final-state part is the rest, which is negative where the hole is better screened. Satellites, multiplets and vibrations are left out.", "method": "Plane-wave PAW DFT in VASP 6.6.1, in r²SCAN, RPBE and PBEsol, all on that one structure, with a cutoff of 450 eV, real-space projectors, Gaussian smearing of 0.15 eV, a shifted 3×3 mesh, and the Coulomb kernel cut off across the vacuum. The PAW files are Co, Al_GW, C, H and Cl_GW. Each energy is the difference of two self-consistent total energies, with and without the hole (ΔSCF). The hole is spherical and has no spin, and the rest of the core is frozen. The runs are spin-polarised, with a free moment. The electron goes to the Fermi level. Our own classical correction, for a charge and its mirror image with the calculated dipole, takes out the repulsion of the hole's periodic images. Charges are Bader's, from critic2, and count the hole's own. They're only a rough guide to a shift, since a hole makes its atom's basin swell, and the border between two atoms of one element moves easily. So a species' gain of Bader electrons overstates what the hole draws from the slab, most of all where its atom is bonded to the surface. A bond here is a distance within about 0.4 Å of the sum of two covalent radii. For H that is 0.3 Å, so a line's fragment may be named without an H that bridges to the surface.", "scale": "The calculation gives only differences, so each functional is made to match one measured line of each element, which no shift depends on: Al 2p3/2 at 72.7 eV from the Fermi level in aluminium (as given by Preobrajenski et al., 2021); Cl 2p3/2 at 207.39 eV in HCl gas (as given by Beach, 1985); C 1s at 290.84 eV in CH4 gas (as given by Wang and Chong, 2025); Co 2p3/2 at 778.06 eV from the Fermi level in CoTe₂ (as given by Shelke et al., 2025).", "known_errors": "Our lab check was on faces of metals, clean and with atoms or small molecules. r²SCAN missed 19 measured shifts of the substrate's own top atoms by 0.07 eV on average, or 20% of their mean size (RPBE by 0.06 eV and PBEsol by 0.06 eV), and by 0.1 at most, and had the right sign in 15 of the 15 of 0.2 eV or more. It missed 34 binding energies by 0.20 eV on average, or 0.05% (RPBE by 0.26 eV and PBEsol by 0.27 eV), and by 0.7 at most. In a change of those from one species or surface to another it missed by 0.29 eV, or 23% of the changes' mean size. That met our own marks. It had no case like this one, with such a species on this sort of substrate, so these values' errors may be larger. The scale of Al and Co is set in a metallic crystal, and carries over to other materials less well. On such scales r²SCAN's binding energies of gases were off from measurements by -0.1 to +0.1 eV for Sn, -1.2 to -0.3 eV for Ti, -1.1 to -0.3 eV for Cr, +0.3 to +0.4 eV for Fe and +0.2 to +0.9 eV for Co (at most 0.3%), and no other element was tested. A distance between such a line and another element's has that error too, and shifts between like compounds should be surer. On the molecules by which we chose the PAW files, r²SCAN's shifts differed on average from those of all-electron PySCF, whose whole core relaxes, by 0.15 eV for Al (6%; 6 molecules; 0.09 eV in the final-state part alone), 0.09 eV for Cl (3%; 7 molecules; 0.03 eV in the final-state part alone), 0.05 eV for C (1%; 10 molecules; 0.03 eV in the final-state part alone) and 0.04 eV for Co (5%; 2 molecules; 0.17 eV in the final-state part alone). In tests on Al, Cu or Ru, a line moved by 0.02 eV on average and 0.07 at most with the holes twice as far apart, at the same coverage (6 holes, in PBEsol); by 0.01 eV on average and 0.02 at most with a finer k-mesh (6 holes, in PBEsol); by 0.04 eV on average and 0.14 at most with a cutoff of 600 eV and exact projectors (6 holes, in r²SCAN). At the top of a tall species the holes' distance moved one by 0.11 eV. No thicker slab of a metal was tested. No shift of a surface species from a free molecule was checked against measurements, and such a one also has the error of the face's vacuum level. The lines are for this coverage, and include the field of the species in the other cells. In three PBEsol tests outside metals, a quarter of the coverage moved a line by 0.14 to 0.37 eV, or 14 to 27% of the species' change to the vacuum level. A line also depends on its structure: bonds 0.02 Å shorter moved one molecule's Hf 4f by 0.22 eV.", "substrate": {"about": "Its own lines are of a hole in a supercell of 36 atoms of the bulk crystal, at the slab's calculated lattice. The scales' crystals have lattices of their own, so even a pure metal's line can differ a little from the one that sets its scale.", "binding_energy_eV": {"Co 2p3/2": {"r²SCAN": 778.42, "RPBE": 778.29, "PBEsol": 778.35}}, "clean_face's_work_function_eV": {"r²SCAN": 5.01, "RPBE": 4.78, "PBEsol": 5.1}, "work_function_with_the_species_in_r²SCAN_eV": 4.33}, "lines": [{"line": "Al 2p3/2", "atom": "Al1", "which_is": "Al in CH3Al, bonded to C, and to 3 Co of the surface", "atoms_like_it_with_itself": 1, "bond_lengths_ang": {"C": [1.94], "surface Co": [2.39, 2.41, 2.46]}, "height_over_the_clean_face's_outermost_heavy_atom_ang": 1.9, "binding_energy_eV": {"r²SCAN": 72.47, "RPBE": 72.5, "PBEsol": 72.54}, "shifts": [{"from": "free AlMe2Cl's Al bonded to 2 C and Cl", "eV": {"r²SCAN": -2.97, "RPBE": -3.05, "PBEsol": -2.73}, "initial-state_part_in_r²SCAN_eV": 0.59, "final-state_part_in_r²SCAN_eV": -3.56}], "in_r²SCAN": {"bader_charge_without_and_with_the_hole_e": [1.75, 0.68], "species'_gain_of_bader_electrons_with_the_hole": 1.9, "correction_for_the_hole's_images_already_included_eV": 0.0}}, {"line": "Cl 2p3/2", "atom": "Cl2", "which_is": "Cl, bonded to 3 Co of the surface", "atoms_like_it_with_itself": 1, "bond_lengths_ang": {"surface Co": [2.34, 2.35, 2.36]}, "height_over_the_clean_face's_outermost_heavy_atom_ang": 1.9, "binding_energy_eV": {"r²SCAN": 198.72, "RPBE": 198.74, "PBEsol": 198.77}, "shifts": [{"from": "free AlMe2Cl's Cl bonded to Al", "eV": {"r²SCAN": -1.62, "RPBE": -1.76, "PBEsol": -1.5}, "initial-state_part_in_r²SCAN_eV": 1.71, "final-state_part_in_r²SCAN_eV": -3.33}], "in_r²SCAN": {"bader_charge_without_and_with_the_hole_e": [-0.57, -0.06], "species'_gain_of_bader_electrons_with_the_hole": 0.57, "correction_for_the_hole's_images_already_included_eV": -0.01}}, {"line": "C 1s", "atom": "C3", "which_is": "C in CH3, bonded to 3 H, and to 3 Co of the surface", "atoms_like_it_with_itself": 1, "bond_lengths_ang": {"H": [1.11, 1.11, 1.11], "surface Co": [2.16, 2.16, 2.16]}, "height_over_the_clean_face's_outermost_heavy_atom_ang": 1.7, "binding_energy_eV": {"r²SCAN": 283.78, "RPBE": 283.89, "PBEsol": 283.93}, "shifts": [{"from": "free AlMe2Cl's C bonded to 3 H and Al", "eV": {"r²SCAN": -1.11, "RPBE": -1.21, "PBEsol": -0.96}, "initial-state_part_in_r²SCAN_eV": 2.1, "final-state_part_in_r²SCAN_eV": -3.21}], "in_r²SCAN": {"bader_charge_without_and_with_the_hole_e": [-0.45, -1.24], "species'_gain_of_bader_electrons_with_the_hole": 0.66, "correction_for_the_hole's_images_already_included_eV": -0.01}}, {"line": "C 1s", "atom": "C4", "which_is": "C in CH3Al, bonded to 3 H and Al", "atoms_like_it_with_itself": 1, "bond_lengths_ang": {"H": [1.09, 1.09, 1.09], "Al": [1.94]}, "height_over_the_clean_face's_outermost_heavy_atom_ang": 3.9, "doubt": "With a hole in every cell the work function is under 2 eV, so the species probably draws too many electrons. In one such test, putting the holes twice as far apart cut those by 30%, and the line by 0.11 eV.", "binding_energy_eV": {"r²SCAN": 283.62, "RPBE": 283.7, "PBEsol": 283.7}, "shifts": [{"from": "free AlMe2Cl's C bonded to 3 H and Al", "eV": {"r²SCAN": -1.27, "RPBE": -1.4, "PBEsol": -1.19}, "initial-state_part_in_r²SCAN_eV": 0.76, "final-state_part_in_r²SCAN_eV": -2.03}], "in_r²SCAN": {"bader_charge_without_and_with_the_hole_e": [-0.78, -1.36], "species'_gain_of_bader_electrons_with_the_hole": 0.9, "correction_for_the_hole's_images_already_included_eV": -0.23}}, {"line": "Co 2p3/2", "atom": "Co5", "which_is": "surface Co bonded to 9 Co, and to C of the species", "atoms_like_it_with_itself": 3, "bond_lengths_ang": {"Co": "2.42 to 2.49", "species C": [2.16]}, "height_over_the_clean_face's_outermost_heavy_atom_ang": 0.1, "doubt": "The atom has a moment, so its measured line is split by the hole's spin, and this is only about the mean of those parts.", "binding_energy_eV": {"r²SCAN": 778.38, "RPBE": 778.18, "PBEsol": 778.22}, "shifts": [{"from": "the substrate's own line", "eV": {"r²SCAN": -0.04, "RPBE": -0.12, "PBEsol": -0.13}, "initial-state_part_in_r²SCAN_eV": -0.07, "final-state_part_in_r²SCAN_eV": 0.03}], "in_r²SCAN": {"bader_charge_without_and_with_the_hole_e": [0.12, 0.0], "moment_without_and_with_the_hole_muB": [1.83, 0.48], "range_of_the_like_atoms'_initial-state_shifts_from_this_one_eV": [-0.03, 0.02], "correction_for_the_hole's_images_already_included_eV": 0.0}}, {"line": "Co 2p3/2", "atom": "Co6", "which_is": "surface Co bonded to 9 Co, and to Al of the species", "atoms_like_it_with_itself": 3, "bond_lengths_ang": {"Co": "2.39 to 2.51", "species Al": [2.41]}, "height_over_the_clean_face's_outermost_heavy_atom_ang": 0.0, "doubt": "The atom has a moment, so its measured line is split by the hole's spin, and this is only about the mean of those parts.", "binding_energy_eV": {"r²SCAN": 778.37, "RPBE": 778.16, "PBEsol": 778.19}, "shifts": [{"from": "the substrate's own line", "eV": {"r²SCAN": -0.04, "RPBE": -0.13, "PBEsol": -0.16}, "initial-state_part_in_r²SCAN_eV": -0.1, "final-state_part_in_r²SCAN_eV": 0.06}], "in_r²SCAN": {"bader_charge_without_and_with_the_hole_e": [-0.4, -0.39], "moment_without_and_with_the_hole_muB": [1.7, 0.39], "correction_for_the_hole's_images_already_included_eV": 0.0}}, {"line": "Co 2p3/2", "atom": "Co7", "which_is": "surface Co bonded to 9 Co, and to Cl of the species", "atoms_like_it_with_itself": 3, "bond_lengths_ang": {"Co": "2.42 to 2.52", "species Cl": [2.34]}, "height_over_the_clean_face's_outermost_heavy_atom_ang": 0.1, "doubt": "The atom has a moment, so its measured line is split by the hole's spin, and this is only about the mean of those parts.", "binding_energy_eV": {"r²SCAN": 778.27, "RPBE": 778.1, "PBEsol": 778.15}, "shifts": [{"from": "the substrate's own line", "eV": {"r²SCAN": -0.15, "RPBE": -0.2, "PBEsol": -0.2}, "initial-state_part_in_r²SCAN_eV": -0.15, "final-state_part_in_r²SCAN_eV": 0.0}], "in_r²SCAN": {"bader_charge_without_and_with_the_hole_e": [0.12, 0.0], "moment_without_and_with_the_hole_muB": [1.85, 0.52], "range_of_the_like_atoms'_initial-state_shifts_from_this_one_eV": [-0.02, 0.06], "correction_for_the_hole's_images_already_included_eV": 0.0}}], "agreement_of_the_functionals": {"shifts_whose_sign_they_agree_on": 5, "shifts_whose_sign_they_disagree_on": 0, "other_shifts_within_0.1_eV_of_zero_in_one_or_more": 2, "their_mean_span": "0.19 eV, or 18% of the shifts' mean size"}, "clean_face's_top_atoms'_binding_energies_in_r²SCAN_eV": ["Co bonded to 9 Co, 0.0 Å deep: 778.28", "Co bonded to 12 Co, 1.9 Å deep: 778.47"], "structure": {"about": "In Å, with z along the outward normal. The atoms with lines are numbered, and the rest of the species and the slab's nearest atoms follow.", "cell_ang": [[9.853, 0.0, 0.0], [-4.927, 8.533, 0.0], [0.0, 0.0, 21.0]], "atoms": ["Al1 0.00 0.00 0.00", "Cl2 3.65 -2.12 0.00", "C3 4.83 1.46 -0.26", "C4 0.03 0.01 1.94", "Co5 6.07 0.74 -1.88", "Co6 -0.10 -1.41 -1.94", "Co7 3.58 -3.54 -1.86", "H 5.72 0.94 0.16", "H 3.95 0.96 0.18", "H 4.84 2.48 0.16", "H 0.06 1.03 2.33", "H 0.91 -0.52 2.31", "H -0.85 -0.49 2.35", "Co 4.83 2.89 -1.89", "Co 3.58 0.78 -1.89", "Co 4.84 -1.41 -1.89", "Co 2.33 -1.37 -1.80", "Co -0.11 -2.81 -3.88", "Co 1.16 0.75 -1.95", "Co 1.14 -0.69 -3.87", "Co -1.34 -0.67 -3.88", "Co 6.04 -0.68 -3.85", "Co 2.36 -2.80 -3.82", "Co 7.27 1.45 -3.86", "Co 3.59 -4.93 -3.86", "Co -1.33 -3.52 -1.95", "Co 2.40 -5.65 -1.96", "Co 4.83 1.46 -3.85", "Co 4.81 -2.81 -3.84", "Co -2.54 -1.38 -1.94", "Co 1.09 -3.54 -1.96", "Co -1.34 0.74 -1.92", "Co 4.82 -5.69 -1.93", "Co 6.10 -3.54 -1.96", "Co 7.26 -5.65 -1.96", "Co 7.28 -2.80 -3.87", "Co 3.58 -0.67 -3.81"]}, "run_times": ["the ground state of a slab in VASP, in PBEsol and then RPBE and then r²SCAN (74 atoms): 3,203 s on 16 vCPUs (AMD EPYC).", "a core hole of a slab in VASP, in PBEsol and then RPBE and then r²SCAN, 7 runs (74 atoms): 3,368 to 7,549 s each on 16 vCPUs (AMD EPYC, Intel Xeon)."]}